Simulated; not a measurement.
{"formula": "BeZnGe2As4", "space_group": "I-4", "property": "vacancy", "of": {"defect": "Zn vacancy", "charge": 0}, "method": {"name": "r²SCAN supercell, relaxed in a fixed cell", "program": "dft", "known_error": "In 25 pure metals the vacancy's energy was 0.3 eV from the measured one on average and up to 1.1 eV off, and five vacancies other than O's in compounds with a gap were 0.2 to 1.1 eV too low; no alloy or metallic compound was checked, and of magnetic compounds only two oxides, whose O vacancies were 0.3 and 0.9 eV too high."}, "notes": ["It is in a supercell of 64 atoms that repeats every 11.1 Å.", "In the compound the chemical potential of Zn is at most its element's, and wherever it is lower, the vacancy costs less by as much.", "This functional tends to spread holes that may really be localised, with a distortion and a deep level, and no starting structure was made to localise a single one.", "Only the neutral defect was calculated, though in a crystal with a gap a charged one may cost less."], "caution": "Some of these results are doubtful; see the notes after them.", "values": {"formation_energy_with_its_atom_put_in_its_element_eV": 2.43, "the_same_with_no_atom_moved_eV": 2.86, "element_as": "hcp Zn (space group P6_3/mmc)", "change_of_net_moment_muB": 0.0}, "structure": {"cell": {"a": 5.53, "c": 11.049}, "sites": [["Be", "2a", 0, 0, 0], ["Zn", "2c", 0, 0.5, 0.25], ["Ge", "2b", 0, 0, 0.5], ["Ge", "2d", 0, 0.5, 0.75], ["As", "8g", 0.2363, 0.2369, 0.12]], "relaxed_in": "r²SCAN", "starting_structure": "a calculated one from the Open Quantum Materials Database"}, "ground_state": {"method": "r²SCAN", "program": "dft", "energy_above_hull_meV_per_atom": 9, "magnetic_order": "none"}, "notes_on_the_results": {"notes": ["Relaxing moves the nearest atoms: 4 As by 0.23 Å inwards.", "The crystal's gap in r²SCAN is 0.91 eV, and the vacancy leaves 2.0 holes in the valence band or near it. Electrons or holes crowd the band of so small a cell, and an estimate of that, 0.17 eV, has been taken off the energy. Even so, the vacancy's energy can lie 0.5 eV from a lone one's.", "A learned potential (PET-OMat) gave DFT its first guess, and found no other low minimum by pushing the atoms around this vacancy. Two further starting structures for DFT had a new bond between two of the vacancy's anions. Those gave no clearly lower form.", "The remaining notes are on the crystal's structure and ground state.", "At its size, the gap in r²SCAN is typically 20 to 40% too narrow, by our tests, and can be under half the real one."]}, "run_times": {"this_property": ["The learned potential PET-OMat, relaxations of a supercell with a vacancy (63 atoms, 1 defect position): 30 s on 16 vCPUs (Intel Xeon).", "r²SCAN relaxation in a fixed cell, 4 runs (9 k-points): from 29 s (63 atoms, 5 steps) to 88 s (63 atoms, 7 steps) on 16 vCPUs (Intel Xeon), summing to 3.8 min.", "r²SCAN single point, 8 runs (63 atoms): from 22 s (9 k-points) to 2.0 min (9 k-points, spin-polarised) on 16 vCPUs, summing to 7.4 min.", "r²SCAN single point, 2 runs (8 atoms): 9 s (72 k-points) and 11 s (128 k-points) on 4 vCPUs (Intel Xeon).", "Together these used 3.1 vCPU-hours.", "Its runs, timed or not, include those on the perfect crystal, but not any shared ones behind its element's energy."]}}